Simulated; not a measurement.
{"formula": "KLiPaSe3", "space_group": "P2_1/m", "property": "electric field gradients and quadrupole couplings", "method": {"name": "r²SCAN+rVV10", "program": "dft", "known_error": "In our tests on 74 crystals, none a known magnet or with a U, 83 quadrupole couplings lay typically 10% from the measured ones, but small ones can be far off, and in four salts with nearly degenerate d orbitals Fe's Mössbauer splittings were mostly 1.6 to 3 times too large."}, "notes": ["The gradients are for atoms at rest. Vzz is the tensor's principal value of largest size. A coupling is the size of eQVzz/h, for the isotope's tabulated quadrupole moment Q (Stone, IAEA, INDC(NDS)-0833, 2021). A site's number counts its element's sites in the structure's order.", "Spin–orbit coupling is left out, which can move the gradients at and beside Pa. In our tests it moved some heavy elements' by next to nothing, and Bi's in Bi₂Se₃ by over half.", "The gradients are those of the magnetic state, whose order, uneven filling of the orbitals or slight distortion can give a site a gradient or an asymmetry that the structure's symmetry forbids. Where it makes a site's atoms differ, the largest is given. An NQR line leaves out the hyperfine field of that order, which would split it.", "The remaining notes are on the crystal's structure and ground state.", "Few compounds of Pa have been made, so a missing competing phase is likelier than usual.", "A partly filled 5f shell has several states in r²SCAN, and a calculation can end in one that is up to 0.1 eV per atom above the lowest, with another gap and another ranking of the magnetic orders.", "r²SCAN puts the filled 5f levels of protactinium too high and the empty ones too low, so the real gap may be much wider than r²SCAN's.", "With spin–orbit coupling a gap in r²SCAN+rVV10 is usually too narrow, so it needn't be nearer the real one than the gap without.", "r²SCAN+rVV10 can choose the wrong magnetic order, or give one to a crystal that really has none."], "caution": "The crystal's structure or ground state is in some doubt; see the notes after the results.", "structure": {"cell": {"a": 8.949, "b": 4.264, "c": 9.323, "beta": 104.51}, "sites": [["K", "2e", 0.2002, 0.25, 0.2506], ["Li", "2e", 0.0796, 0.25, 0.5911], ["Pa", "2e", 0.6798, 0.25, 0.1598], ["Se", "2e", 0.1185, 0.25, 0.8715], ["Se", "2e", 0.543, 0.25, 0.8385], ["Se", "2e", 0.7923, 0.25, 0.4655]], "relaxed_in": "r²SCAN+rVV10", "starting_structure": "a calculated one from the Alexandria database"}, "values": {"sites": {"K": {"Vzz_1e21_V_per_m2": -0.63, "asymmetry": 0.59, "isotope": "39K", "quadrupole_coupling_size_MHz": 0.924, "highest_NQR_line_MHz": 0.488}, "Li": {"Vzz_1e21_V_per_m2": 0.044, "asymmetry": 0.68, "Vzz_axis": "along c (towards a neighbouring Se)", "isotope": "7Li", "quadrupole_coupling_size_MHz": 0.043, "highest_NQR_line_MHz": 0.023}, "Pa": {"Vzz_1e21_V_per_m2": null}, "Se1": {"Vzz_1e21_V_per_m2": 1.11, "asymmetry": 0.17}, "Se2": {"Vzz_1e21_V_per_m2": -1.09, "asymmetry": 0.08}, "Se3": {"Vzz_1e21_V_per_m2": -3.32, "asymmetry": 0.53}}}, "ground_state": {"method": "r²SCAN+rVV10", "program": "dft", "energy_above_hull_meV_per_atom": 17, "magnetic_order": "antiferromagnetic"}, "notes_on_the_results": {"notes": ["In 10²¹ V/m², Vzz comes out as +13.6 (asymmetry 0.30) at Pa. That isn't given as a value, since the f shell may be partly filled, and this calculation can't be relied on for which of its orbitals are filled.", "The remaining notes are on the crystal's structure and ground state.", "The ground state's moments on protactinium are the spins alone, without the orbital moments that spin–orbit coupling brings. The real moments on protactinium, and their order, may be quite different, or they may vanish.", "The ground state's band edges weren't searched for again with spin–orbit coupling, so its gap with that may be too wide."]}, "run_times": {"this_property": ["r²SCAN+rVV10 single point with electric field gradients (24 atoms, 72 k-points, spin-polarised): 3.5 min on 16 vCPUs (Intel Xeon)."]}}